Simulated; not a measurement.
{"formula": "Ac2NiO4", "space_group": "I4/mmm", "property": "refractive index and optical absorption", "method": {"name": "r²SCAN+U by independent particles, moved to HSE06's gap, without excitons, local fields, phonons or spin–orbit coupling", "program": "dft", "known_error": "We have no test on magnets, and in our tests on 54 other crystals with direct gaps over 1.2 eV, it missed the refractive index measured below the gap by 3% on average."}, "notes": ["In a magnet one shift for all transitions is crude, and those within an ion's own shell, which colour many such crystals, are missing.", "The onsets share the error of HSE06's gap. In our tests on 44 magnetic insulators of 3d metals, HSE06 missed the measured gap, mostly an edge of absorption, by 0.7 eV on average, and was usually too wide.", "The remaining notes are on the crystal's structure and ground state.", "In our tests on oxides of divalent Mn or Ni, the gap in r²SCAN with a U was mostly too narrow, by up to 1.8 eV.", "r²SCAN+U can choose the wrong magnetic order, or give one to a crystal that really has none."], "caution": "Some of these results are doubtful; see the notes after them.", "values": {"refractive_index_at_long_wavelengths": 2.1, "electronic_permittivity": 4.42, "refractive_index_at_589_nm": 2.15, "refractive_index_at_589_nm_by_polarisation": {"across c": 2.14, "along c": 2.17}, "birefringence_at_long_wavelengths": 0.034, "birefringence_at_589_nm": 0.036, "abbe_number": 34, "onset_of_direct_absorption_at_1_per_μm_eV": 4.34, "onset_above_band_gap_eV": 1.33, "onset_of_direct_absorption_at_10_per_μm_eV": 5.13, "direct_absorption_at_589_nm_per_μm": 0, "efficiency_of_an_ideal_solar_cell_0.5_μm_thick_by_direct_absorption_percent": 0.0}, "structure": {"cell": {"a": 3.947, "c": 13.11}, "sites": [["Ni", "2a", 0, 0, 0], ["Ac", "4e", 0, 0, 0.3643], ["O", "4c", 0, 0.5, 0], ["O", "4e", 0, 0, 0.1737]], "relaxed_in": "r²SCAN+U (U = 2.4 eV on Ni)", "starting_structure": "a calculated one from the Alexandria database"}, "ground_state": {"method": "r²SCAN+U", "program": "dft", "energy_above_hull_meV_per_atom": 0, "magnetic_order": "antiferromagnetic"}, "notes_on_the_results": {"notes": ["Every transition is moved up by 0.84 eV, which makes the least direct gap 3.45 eV, as in HSE06. The band gap in HSE06 is 3.01 eV, and without phonons nothing is absorbed between the two.", "The transition across r²SCAN+U's least direct gap is forbidden or nearly so: its Kane energy 2|p|²/m is under 0.01 eV. The first transition at that point whose mean Kane energy is 1 eV or more lies 2.18 eV higher.", "Direct absorption that is under 1 per μm, but can still matter in a thick piece, begins at the least direct gap of 3.45 eV.", "Some polarisation reaches 1 per μm at 4.32 eV, and at 4.68 eV all of them do, a spread of 0.36 eV. By axis, it is first reached at 4.32 eV across c and 4.68 eV along c.", "Up to 10 eV, the mean ε₂, smoothed by 0.1 eV, has peaks of 2.4 at 5.3 eV and 6.8 at 9.3 eV.", "Sunlight (AM1.5G) offers 1.8 mA/cm² above the band gap of 3.01 eV, of which a film 500 nm thick on a mirror, with no reflection at its front, absorbs 0.0 by direct transitions. With only the radiative loss of a perfect absorber with that gap, a film's efficiency would be 0.0%. With so indirect a gap a real film also absorbs with a phonon's help, as silicon does, and could be far more efficient.", "The order of its spins splits polarisations that the given structure makes alike, so the spread of the onsets is unsure, and the birefringence may owe something to that order."]}, "run_times": {"this_property": ["HSE06 single point with band energies (14 atoms, 36 k-points, bands at 3 k-points, spin-polarised): 53 s on 32 vCPUs (Intel Xeon).", "r²SCAN+U single point with independent-particle optics, 2 runs (14 atoms, 200 k-points, spin-polarised): 26 s (1 k-point for the optics, 81 empty bands) and 11 min (102 empty bands, k·p interpolation between the k-points) on 16 vCPUs.", "Together these used 3.4 vCPU-hours."]}}